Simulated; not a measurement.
{"formula": "Rh2TeO6", "space_group": "P4_2/mnm", "property": "spin–orbit splittings at the band edges", "method": {"name": "r²SCAN with spin–orbit coupling", "program": "dft", "known_error": "In our tests on 11 semiconductors with no atom heavier than tellurium, r²SCAN's split-off energies were typically 5% under the measured ones (in Carrier and Wei, arXiv:cond-mat/0403409), while its gaps are usually too narrow, and its spin splittings have had only one test against measurement (Sakano et al., arXiv:1205.3005)."}, "notes": ["The bands, and so the gap, were made self-consistent with spin–orbit coupling, with no atom moved.", "The crystal has an inversion, which with time reversal keeps every level twofold, so no band's spins are split.", "Coordinates of k are in the reciprocal axes of the conventional cell.", "The remaining notes are on the crystal's structure and ground state.", "The ground state's two gaps alone don't show whether spin–orbit coupling has inverted the bands."], "caution": "The crystal's structure or ground state is in some doubt; see the notes after the results.", "values": {"r²SCAN_gap_without_the_coupling_eV": 0.08, "r²SCAN_gap_with_the_coupling_eV": 0.11, "valence_top_at": "near k = (0.19, 0.19, 0)", "conduction_bottom_at": "M", "valence_spin_splitting_meV": 0, "valence_spin_splitting_coefficient_α_eV_Å": 0, "conduction_spin_splitting_meV": 0, "conduction_spin_splitting_coefficient_α_eV_Å": 0}, "structure": {"cell": {"a": 4.585, "c": 9.327}, "sites": [["Rh", "4e", 0, 0, 0.3331], ["Te", "2a", 0, 0, 0], ["O", "4f", 0.3017, 0.3017, 0], ["O", "8j", 0.3094, 0.3094, 0.3373]], "relaxed_in": "r²SCAN", "starting_structure": "a calculated one from the Materials Project"}, "ground_state": {"method": "r²SCAN", "program": "dft", "energy_above_hull_meV_per_atom": 4, "magnetic_order": "none"}, "notes_on_the_results": {"notes": ["Without the coupling, neither edge is a threefold level that lies clear of the other bands, so no split-off energy is given.", "The remaining notes are on the crystal's structure and ground state.", "In r²SCAN, a gap as narrow as this crystal's is often half the real one, or less."]}, "run_times": {"this_property": ["r²SCAN+SOC single point with band energies (18 atoms, 72 k-points, with a search for the band edges over many further k-points): 15 s on 16 vCPUs (AMD EPYC)."]}}